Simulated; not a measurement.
{"formula": "V3MoCr2", "space_group": "P4/mmm", "property": "magnetocrystalline anisotropy and orbital moments", "method": {"name": "r²SCAN with spin–orbit coupling, in the projected form, by second variation, summed by tetrahedra", "program": "dft", "known_error": "On 20 ferromagnetic metals in our tests, given their measured structures and orders, it had the measured easy direction for 16 and the anisotropy constant within a factor of two for 10, but another order can reverse its sign. r²SCAN has no unique form for spins that can tilt. On 60 random magnets with small cells, in the DFT code but with smearing, older PAW data and coarser k-meshes, the spin–orbit part in its multicollinear form, which we trust less, differed from the projected form's by a median of 21%, and had the other sign for 6. In the projected form, second variation came within 10% of self-consistent runs for 56 of the 58 of those that had both."}, "notes": ["In the calculated order, spins are opposed in all of the Cr–V2 pairs at 2.56 Å and in all of the Cr–V1 pairs at 2.57 Å. An element's sites are numbered as they come in the structure. The real crystal's pattern can be another.", "The anisotropy is for 0 K, and includes the dipolar energy. We haven't tested the orbital moments against measurements.", "The remaining notes are on the crystal's structure and ground state.", "r²SCAN puts the magnetic metals Cr, Fe and Co too low in energy beside many of their compounds, so one that has been made can seem unstable, most of all where that element is among its competing phases.", "r²SCAN can give a metal moments that are too large, or that the real one lacks, and can choose the wrong order."], "structure": {"cell": {"a": 2.984, "c": 8.957}, "sites": [["V", "1a", 0, 0, 0], ["V", "2g", 0, 0, 0.3261], ["Mo", "1d", 0.5, 0.5, 0.5], ["Cr", "2h", 0.5, 0.5, 0.1633]], "relaxed_in": "r²SCAN", "starting_structure": "a calculated one from the Alexandria database"}, "values": {"anisotropy_constant_MJ_per_m3": -0.15, "anisotropy_energy_meV_per_magnetic_atom": -0.015, "easy_plane_at_right_angles_to": "c", "direction_is_clear_of_the_k_point_error": true, "orbital_moments_μB": {"spins along c": {"V1": -0.018, "V2": -0.019, "Cr": -0.01}, "spins along a": {"V1": -0.017, "V2": -0.018, "Cr": -0.009}}}, "ground_state": {"method": "r²SCAN", "program": "dft", "energy_above_hull_meV_per_atom": 44, "magnetic_order": "antiferromagnetic"}, "notes_on_the_results": {"notes": ["Spin–orbit coupling is added to the collinear state by second variation. In r²SCAN the spin moments within atomic spheres are V1 ±1.11, V2 ±0.80, Cr ±1.70 μB. The magnetic atoms are taken to be those of V1, V2 and Cr.", "The spins lie in the plane at right angles to c. Along c they cost 0.0146 meV per magnetic atom more, so K = −0.147 MJ/m³, to within about 0.014 from the k-points and how they are summed.", "In meV per magnetic atom, the energy along a less that along c is made of −0.0095 from spin–orbit coupling in second variation with smearing, −0.0004 from removing the smearing and −0.0046 from the dipolar fields between the atoms (without a sample's shape). Half the change in each element's spin–orbit energy is V −0.0071, Mo −0.0048, Cr +0.0024. That splits what two elements cause together equally between them, and would add up to the first part if second order were exact.", "Orbital moments are means over a site's atoms, projected on orthogonalised (Löwdin) atomic orbitals, in second variation, and positive where parallel to the atom's spin.", "The dipolar part is summed over the spin density of the run without spin–orbit coupling. It leaves out each atom's field on itself, taking an atom to be all the points that lie nearest to it. With touching spheres as the atoms, it would be −0.0044 meV per magnetic atom, in place of −0.0046.", "In its projected form, r²SCAN sees the spin density only along the direction that is being tested, so a tilt of the spins away from that direction has no exchange field.", "The finest k-mesh has 4,056 points. The directions' energies are summed on it by tetrahedra, which have no smearing but converge more slowly with the k-mesh. The density, the spin and orbital moments and the elements' shares have a Gaussian smearing of 0.1 eV. The PAW data and the cutoff, of 528 eV, are the defaults of the DFT code."]}, "run_times": {"this_property": ["r²SCAN single point (12 atoms, 507 k-points, spin-polarised): 42 s on 8 vCPUs (Intel Xeon).", "NumPy and SciPy, dipolar sum over the spin density: 7 s on 8 vCPUs (Intel Xeon).", "r²SCAN single point with force-theorem magnetic anisotropy, continued from the converged state (12 atoms, 507 k-points, 4,056-point k-mesh for the non-self-consistent bands, spin-polarised): 7.5 min on 8 vCPUs (Intel Xeon).", "Together these used 67 vCPU-minutes."]}}